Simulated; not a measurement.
{"material": "amorphous SiO₂/largely crystalline HfO₂ with an oxide layer of 75% Sn and 25% Mo", "family": "dipole layers between amorphous silica and largely crystalline hafnia", "design": {"dopant": "Sn", "codopant": "Mo", "share": 25}, "added_cations_1e14_per_cm2": {"Mo": 1.81, "Sn": 5.44}, "method": "Learned potentials made this structure. NEP89 quenched the two films, and PET-MAD relaxed them, and then, with every mass set to 25 u, melted the middle of the stack at 5000 K, held it at 3200 K for 4.5 ps, cooled it to 1400 K in 9 ps and then to 100 K, and relaxed it. r²SCAN at 500 eV (PAW, Γ point, dipole correction) then relaxed it for up to 12 steps, towards 0.12 eV/Å. Atoms tagged 0 stayed where the potentials put them, and those tagged 2 moved as one body. The undoped stacks' and crystalline oxides' values were calculated beforehand in the DFT code, with the same PAW files. A threshold shift is the vacuum step of a blank, which is the same stack with a layer of HfO₂, less this stack's.", "check_against_measurements": "This method missed its check: for six elements, differences between mean shifts were 0.32 V off, where 0.25 was allowed and predicting no change gives 0.44. That supports a large change's direction, and not its size. The other quantities are unchecked. No measured shift was compared for Mo. No measured shift was compared for Sn.", "limits": "There is no silicon channel, gate metal or fixed charge, and the layer was put at the interface by hand. The potentials have no explicit long-range electrostatics. PET-MAD's energies favour large dipoles more than r²SCAN's do, so it probably exaggerates differences between layers. The slab's free faces can set its gap. The melt's height is fixed by an assumed volume for each oxide, which the added thickness mostly repeats.", "note": "This is one small glass. Its step scatters from glass to glass by 0.6 to 1.2 V, depending on the layer, so only the mean of many is a prediction. A state's shares are as the DFT code divides it among the atoms, and another division would give other shares.", "zero_of_the_shifts": "The blank only adds HfO₂ to HfO₂, which should shift nothing, yet its vacuum step lies 0.26 ± 0.05 V from that of the stack with no layer, for an unknown cause. So the zero of these shifts is unsure by about that much, and those from the blank were mostly more negative than the measured ones. This layer's mean shift is negative from the blank and positive from the stack with no layer, so the calculation doesn't show which way it moves a threshold.", "threshold_shift_of_all_cells_V": {"mean": -0.128, "standard_error": 0.074, "cells": 120, "mean_from_the_stack_with_no_layer": 0.146}, "r2SCAN": {"vacuum_step_hafnia_less_silica_eV": -1.168, "slab_gap_eV": 2.501, "highest_filled_state_shares": {"Si": 0.0, "O": 0.95, "Hf": 0.04, "Sn": 0.0, "Mo": 0.0}, "lowest_empty_state_shares": {"Si": 0.03, "O": 0.57, "Hf": 0.01, "Sn": 0.34, "Mo": 0.06}, "threshold_shift_V": -0.807, "largest_force_left_eV_per_angstrom": 0.071, "dopants": {"Mo": {"effective_coordination_number": 3.79, "oxygen_bond_angstrom": 1.778, "share_of_its_oxygens_on_Si": 0.12, "share_of_its_oxygens_on_Hf": 0.38}, "Sn": {"effective_coordination_number": 4.99, "oxygen_bond_angstrom": 2.026, "share_of_its_oxygens_on_Si": 0.52, "share_of_its_oxygens_on_Hf": 0.35}}, "Si_O_Si_bridges": 41, "oxygens_on_one_Si": 15, "O_O_bonds": 0}, "structure_from_the_learned_potentials": {"cell_angstrom": [10.5, 10.5, 30.0], "elements": "Si Si O O O Si O Si Si O O Si O O Si O O O O O O Si O O Si Si Si Si O O O Si O O O O Si O Si O O O O O Si O O O Si O O Si O Si O O Si O O O Si O Si O O O O O Si O Si O O O O Hf O Hf O Hf O O Hf O Hf Hf O O Hf O O O Hf O Hf O Hf O O O Hf O Hf O Hf Hf O Hf O O O O O O O O O O O O Hf O O O O Hf Hf O O Hf O O O Hf Hf Hf O Hf O O Hf O O O O Sn O O O O O O O O O O Sn O Sn Sn O Sn Mo O Sn O O O O Mo", "tags": "01101100010001111011011010111101100111011111110010010011101000001100010021211111222212222112121221111122111221211121212122121212122221222111221111111111111111111111111111", "positions_angstrom": [[5.265, 9.789, 6.39], [7.54, 5.776, 9.442], [0.55, 5.634, 11.309], [4.364, 3.748, 6.794], [8.578, 5.216, 10.552], [1.889, 5.513, 12.228], [2.082, 4.79, 7.445], [4.171, 7.804, 8.403], [0.012, 1.104, 7.116], [1.146, 0.69, 12.463], [4.382, 6.175, 8.122], [0.307, 8.926, 6.125], [2.952, 1.602, 7.6], [4.122, 3.568, 13.672], [8.98, 9.176, 11.13], [7.281, 6.484, 12.94], [7.075, 3.992, 13.984], [5.263, 8.869, 7.767], [8.98, 0.148, 10.465], [7.512, 8.799, 11.704], [6.665, 4.502, 8.915], [3.701, 8.061, 11.55], [1.812, 2.93, 9.321], [0.81, 10.486, 6.228], [10.415, 10.475, 13.246], [8.231, 9.89, 6.362], [9.191, 8.443, 18.836], [6.636, 7.434, 11.811], [2.652, 4.201, 11.659], [3.584, 1.679, 12.082], [0.596, 0.721, 8.615], [7.149, 5.603, 14.283], [10.135, 3.2, 11.283], [3.448, 6.298, 5.754], [4.139, 8.991, 5.464], [8.195, 9.32, 14.983], [2.612, 0.451, 11.736], [7.205, 2.413, 10.55], [2.056, 1.378, 8.933], [9.196, 7.008, 17.751], [9.39, 8.157, 9.95], [9.748, 9.21, 17.264], [6.599, 6.778, 10.313], [3.84, 9.768, 19.132], [10.076, 4.637, 10.519], [3.156, 9.484, 12.132], [1.498, 8.148, 5.334], [10.365, 4.466, 8.921], [9.471, 9.846, 15.837], [6.758, 9.815, 5.703], [2.825, 8.132, 7.544], [6.059, 3.281, 9.844], [8.307, 6.558, 8.214], [2.994, 7.885, 5.937], [3.928, 8.122, 9.948], [2.605, 0.455, 10.11], [3.895, 3.28, 12.109], [8.932, 0.849, 6.753], [0.959, 6.837, 18.881], [9.318, 9.075, 5.436], [3.603, 5.219, 7.014], [0.397, 2.699, 7.006], [4.455, 2.186, 7.401], [5.073, 0.924, 6.564], [5.07, 3.699, 11.058], [2.689, 6.89, 11.935], [5.297, 2.321, 8.8], [10.45, 8.149, 7.543], [1.056, 3.74, 8.115], [5.128, 7.781, 12.237], [9.045, 8.014, 8.373], [8.076, 9.159, 7.795], [2.165, 5.752, 24.606], [10.495, 7.667, 15.243], [9.161, 5.752, 24.603], [0.236, 0.55, 20.48], [3.227, 10.406, 15.682], [3.972, 6.023, 20.507], [2.326, 7.181, 20.888], [7.441, 0.629, 20.551], [9.154, 2.943, 24.662], [2.16, 0.502, 24.612], [0.412, 1.794, 24.24], [0.416, 0.54, 22.657], [2.142, 8.498, 19.35], [9.167, 9.631, 23.143], [9.166, 0.503, 24.614], [0.411, 3.266, 22.854], [3.913, 7.042, 24.239], [9.173, 4.76, 21.053], [4.045, 7.649, 15.88], [5.662, 8.192, 24.666], [7.492, 6.12, 20.658], [5.658, 0.501, 24.599], [3.866, 0.777, 20.468], [7.42, 0.535, 22.656], [2.164, 4.38, 23.135], [6.056, 4.234, 17.14], [2.318, 4.635, 20.909], [1.791, 8.446, 17.198], [9.104, 3.282, 19.454], [5.755, 9.852, 20.811], [9.158, 4.377, 23.137], [7.399, 5.788, 22.656], [0.55, 5.835, 20.508], [5.731, 3.287, 19.329], [8.885, 0.925, 16.113], [5.656, 4.382, 23.139], [2.165, 2.944, 24.663], [9.048, 7.284, 20.169], [2.163, 8.194, 24.664], [3.93, 7.289, 18.722], [2.002, 1.823, 20.307], [5.631, 4.615, 20.958], [7.417, 8.512, 22.854], [9.182, 1.923, 20.921], [5.658, 5.75, 24.617], [9.062, 9.974, 21.124], [3.901, 0.533, 22.651], [5.944, 1.744, 15.434], [5.664, 9.623, 23.135], [5.655, 2.942, 24.663], [7.52, 4.77, 19.166], [3.914, 8.508, 22.846], [4.074, 2.188, 18.912], [3.908, 1.793, 24.232], [4.626, 6.025, 17.056], [3.91, 3.256, 22.838], [5.778, 7.186, 20.539], [7.412, 7.041, 24.24], [0.416, 8.512, 22.844], [0.417, 5.789, 22.651], [7.405, 3.262, 22.844], [2.333, 3.365, 19.048], [0.416, 7.046, 24.234], [2.164, 9.63, 23.137], [3.917, 5.785, 22.655], [5.626, 8.646, 19.032], [8.315, 5.914, 15.359], [10.227, 1.615, 18.631], [7.408, 1.796, 24.235], [9.168, 8.192, 24.666], [1.677, 2.983, 17.184], [8.965, 0.96, 13.204], [5.641, 9.784, 14.292], [1.895, 4.141, 15.314], [3.72, 4.383, 16.081], [7.714, 9.239, 19.025], [0.414, 2.889, 14.902], [6.337, 6.859, 17.791], [3.987, 4.765, 18.842], [0.44, 4.205, 19.314], [5.722, 5.797, 15.113], [1.633, 5.361, 13.795], [5.589, 9.63, 17.154], [2.084, 9.915, 20.971], [7.243, 0.52, 14.753], [0.133, 9.223, 19.42], [7.818, 5.463, 17.209], [8.806, 1.837, 11.376], [0.211, 10.22, 14.809], [10.273, 2.34, 16.704], [0.523, 7.26, 16.803], [9.046, 3.782, 17.355], [5.448, 3.647, 15.156], [10.026, 9.16, 12.382], [1.321, 5.67, 16.559], [5.641, 1.862, 20.832], [7.374, 2.092, 19.055], [4.563, 9.374, 15.704]]}, "structure_after_r2SCAN": {"cell_angstrom": [10.5, 10.5, 30.0], "elements": "Si Si O O O Si O Si Si O O Si O O Si O O O O O O Si O O Si Si Si Si O O O Si O O O O Si O Si O O O O O Si O O O Si O O Si O Si O O Si O O O Si O Si O O O O O Si O Si O O O O Hf O Hf O Hf O O Hf O Hf Hf O O Hf O O O Hf O Hf O Hf O O O Hf O Hf O Hf Hf O Hf O O O O O O O O O O O O Hf O O O O Hf Hf O O Hf O O O Hf Hf Hf O Hf O O Hf O O O O Sn O O O O O O O O O O Sn O Sn Sn O Sn Mo O Sn O O O O Mo", "tags": "01101100010001111011011010111101100111011111110010010011101000001100010021211111222212222112121221111122111221211121212122121212122221222111221111111111111111111111111111", "positions_angstrom": [[5.265, 9.789, 6.39], [7.553, 5.773, 9.438], [0.629, 5.641, 11.302], [4.364, 3.748, 6.794], [8.607, 5.229, 10.545], [1.993, 5.557, 12.193], [2.082, 4.79, 7.445], [4.171, 7.804, 8.403], [0.012, 1.104, 7.116], [1.22, 0.719, 12.28], [4.382, 6.175, 8.122], [0.307, 8.926, 6.125], [2.952, 1.602, 7.6], [4.276, 3.604, 13.715], [9.033, 9.235, 11.076], [7.553, 6.665, 12.799], [7.348, 4.126, 13.732], [5.263, 8.869, 7.767], [9.116, 0.207, 10.423], [7.52, 8.947, 11.573], [6.665, 4.502, 8.915], [3.794, 8.1, 11.537], [1.804, 2.928, 9.326], [0.81, 10.486, 6.228], [10.563, 10.491, 13.135], [8.231, 9.89, 6.362], [9.814, 8.626, 18.694], [6.725, 7.54, 11.739], [2.765, 4.226, 11.666], [3.674, 1.709, 12.098], [0.596, 0.721, 8.615], [7.511, 5.724, 14.101], [10.187, 3.251, 11.308], [3.448, 6.298, 5.754], [4.139, 8.991, 5.464], [8.545, 9.439, 15.098], [2.727, 0.482, 11.685], [7.262, 2.359, 10.459], [2.056, 1.378, 8.933], [9.809, 7.13, 17.574], [9.421, 8.168, 9.937], [10.345, 9.351, 17.151], [6.633, 6.817, 10.277], [4.467, 9.996, 18.966], [10.117, 4.674, 10.522], [3.266, 9.527, 12.12], [1.498, 8.148, 5.334], [10.365, 4.466, 8.921], [9.876, 10.023, 15.807], [6.758, 9.815, 5.703], [2.825, 8.132, 7.544], [6.096, 3.264, 9.83], [8.307, 6.558, 8.214], [2.994, 7.885, 5.937], [3.997, 8.175, 9.938], [2.719, 0.484, 10.066], [3.994, 3.302, 12.137], [8.932, 0.849, 6.753], [1.573, 7.049, 18.734], [9.318, 9.075, 5.436], [3.603, 5.219, 7.014], [0.397, 2.699, 7.006], [4.455, 2.186, 7.401], [5.073, 0.924, 6.564], [5.186, 3.689, 11.102], [2.765, 6.931, 11.848], [5.297, 2.321, 8.8], [10.45, 8.149, 7.543], [1.056, 3.74, 8.115], [5.219, 7.803, 12.234], [9.045, 8.014, 8.373], [8.076, 9.159, 7.795], [2.8, 6.004, 24.446], [11.095, 7.702, 15.091], [9.795, 6.004, 24.442], [0.865, 0.771, 20.323], [3.713, 10.606, 15.588], [4.592, 6.27, 20.361], [2.95, 7.427, 20.723], [8.065, 0.883, 20.406], [9.789, 3.195, 24.502], [2.794, 0.754, 24.452], [1.046, 2.046, 24.08], [1.05, 0.792, 22.496], [2.759, 8.721, 19.169], [9.802, 9.883, 22.982], [9.8, 0.755, 24.453], [1.046, 3.518, 22.693], [4.548, 7.294, 24.078], [9.787, 4.994, 20.891], [4.571, 7.857, 15.737], [6.297, 8.444, 24.505], [8.099, 6.335, 20.496], [6.293, 0.754, 24.438], [4.49, 1.002, 20.302], [8.055, 0.787, 22.495], [2.798, 4.632, 22.974], [6.641, 4.416, 16.988], [2.95, 4.873, 20.75], [2.37, 8.629, 17.03], [9.726, 3.517, 19.312], [6.383, 10.097, 20.636], [9.793, 4.629, 22.976], [8.033, 6.04, 22.496], [1.168, 6.054, 20.355], [6.35, 3.515, 19.173], [9.357, 1.106, 16.054], [6.29, 4.634, 22.978], [2.8, 3.196, 24.502], [9.681, 7.488, 20.006], [2.798, 8.446, 24.504], [4.539, 7.519, 18.56], [2.623, 2.062, 20.144], [6.284, 4.867, 20.803], [8.052, 8.764, 22.693], [9.813, 2.172, 20.781], [6.293, 6.002, 24.456], [9.677, 10.21, 20.951], [4.535, 0.785, 22.49], [6.377, 1.92, 15.383], [6.298, 9.876, 22.975], [6.29, 3.194, 24.502], [8.139, 4.986, 18.998], [4.548, 8.761, 22.685], [4.698, 2.413, 18.756], [4.542, 2.045, 24.072], [5.182, 6.229, 16.927], [4.544, 3.508, 22.677], [6.409, 7.422, 20.345], [8.047, 7.294, 24.08], [1.05, 8.764, 22.683], [1.052, 6.042, 22.491], [8.04, 3.514, 22.683], [2.961, 3.588, 18.887], [1.05, 7.298, 24.074], [2.799, 9.882, 22.976], [4.552, 6.038, 22.494], [6.249, 8.876, 18.854], [8.74, 5.974, 15.116], [10.805, 1.786, 18.498], [8.043, 2.048, 24.074], [9.802, 8.444, 24.505], [2.246, 3.122, 17.063], [9.135, 1.018, 13.161], [6.071, 10.003, 14.099], [2.461, 4.225, 15.192], [4.243, 4.533, 16.065], [8.321, 9.393, 18.842], [0.997, 2.926, 14.787], [6.922, 7.036, 17.586], [4.616, 4.995, 18.717], [1.065, 4.42, 19.172], [6.118, 5.936, 14.958], [1.865, 5.453, 13.774], [6.158, 9.854, 16.953], [2.72, 10.159, 20.799], [7.645, 0.65, 14.741], [0.756, 9.43, 19.281], [8.405, 5.643, 17.026], [8.874, 1.884, 11.321], [0.518, 10.27, 14.653], [10.84, 2.48, 16.587], [1.136, 7.388, 16.659], [9.671, 3.991, 17.194], [5.852, 3.791, 15.063], [10.066, 9.178, 12.338], [1.973, 5.812, 16.457], [6.265, 2.108, 20.679], [8.0, 2.326, 18.907], [5.05, 9.578, 15.566]]}, "run_times": ["melt and quench of 2 cells with the learned potential PET-MAD, 64 runs (170 atoms): 3,435 to 5,877 s each on 4 vCPUs (AMD EPYC, Intel Xeon).", "r²SCAN relaxation, 128 runs (170 atoms): 149 to 1,060 s each on 16 vCPUs (AMD EPYC, Intel Xeon).", "HSE06 single point, 3 runs (170 atoms): 478 to 799 s each on 16 vCPUs (AMD EPYC, Intel Xeon)."]}